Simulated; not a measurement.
{"material": "amorphous Al₄₇Si₂₄Y₁₉Ti₁₀ oxide", "family": "silicate glasses and oxynitrides", "design": {"base": "Al", "second": "Si", "second_percent": 24, "third": "Y", "third_percent": 19, "fourth": "Ti", "fourth_percent": 10, "nitrogen": 0}, "nominal_atomic_percent": {"Al": 17.6, "O": 62.55, "Si": 8.99, "Ti": 3.75, "Y": 7.12}, "method": "One cell of this glass, which learned potentials quenched from the melt and DFT then relaxed. One cell's values scatter about the glass's. Springs kept the hot anions from pairing. So fast a quench leaves more disorder than a real glass has, and the composition may really crystallise or unmix. VASP then calculated the cells in r²SCAN+rVV10 at one k-point, without spin. A cell counts as relaxed if no force is over 0.15 eV/Å. A learned potential proposes how the ions follow a strain or a field, and directions in which it slides are pinned. That can leave one cell's modulus a fifth too high. The moduli are Voigt's averages, an upper bound. Neighbours are counted within 1.32 times the cation's usual distance to its three nearest anions, and their means are over the cations. The mean bond length averages each kind of bond's median. The formation energy is from the elements' crystals and molecules, whose runs had their own cutoff and k-meshes, with no correction. The electrons' responses are plain r²SCAN's. The spectrum is of independent electrons on a finer mesh, with the empty bands raised by HSE06's shift. Tauc's line is fitted where α is 30,000 to 100,000 per cm, and no gap is given where it ends well below the cells' lowest transitions. The index is at 633 nm, from ε∞ in a finite field, with that spectrum's dispersion.", "check_against_measurements": {"summary": "Against measurements on dense films and bulk glasses of oxides and oxynitrides, this method's mean error, and its root-mean-square error in a change, were: density 1% low and 5% (45 cases); Young's modulus 18% low and 21% (29 cases); index 1% high and 3% (34 cases); dielectric constant κ 3% low and 37% (76 cases); Tauc gap 13% low and 23% (31 cases, and 1 with no value). Over amorphous materials of all sorts, they were 1% high and 2% for 50 bond lengths, and 1% high and 13% for 53 coordination numbers. No formation energy or thermal conductivity was compared.", "properties": {"density": {"bar": "met", "least_change_taken_as_resolved": "12%"}, "Young's modulus": {"bar": "missed, with an error in a change of 21% (23% among films), against a bar of 11% and 64% for predicting no change", "least_change_taken_as_resolved": "26%"}, "refractive index": {"bar": "missed, with an error in a change of 4.1% among films, against a bar of 3.5% and 19% for predicting no change", "least_change_taken_as_resolved": "7%"}, "dielectric constant κ": {"bar": "missed, with an error in a change of 37% (45% among films), against a bar of 15% and 90% for predicting no change", "least_change_taken_as_resolved": "45%"}, "Tauc gap": {"bar": "missed, with an error in a change of 23%, against a bar of 9% and 39% for predicting no change", "least_change_taken_as_resolved": "26%"}, "mean bond length": {"bar": "missed, with an error in a change of 2.7% among films, against a bar of 2% and 22% for predicting no change", "least_change_taken_as_resolved": "4%"}, "mean coordination number": {"bar": "missed, with an error in a change of 13% (15% among films), against a bar of 10% and 69% for predicting no change", "least_change_taken_as_resolved": "17%"}}}, "atoms_in_the_cell": {"Al": 17, "O": 62, "Si": 9, "Ti": 4, "Y": 7}, "density_g_per_cm3": 3.442, "youngs_modulus_gpa": 119.923, "mean_coordination": 4.919, "mean_bond_length_angstrom": 1.93, "formation_energy_ev_per_atom": -3.293, "static_dielectric_constant": 9.137, "refractive_index": 1.752, "tauc_gap_ev": 4.813, "bulk_modulus_gpa": 93.318, "shear_modulus_gpa": 46.633, "electronic_dielectric_constant": 3.003, "hse06_gap_between_levels_at_gamma_ev": 4.639, "failures": [], "structure_from_the_learned_potential": {"cubic_cell_side_angstrom": 10.684, "positions_angstrom": {"Al": [[7.94, 4.932, 8.864], [4.733, 4.077, 3.746], [8.01, 1.81, 7.747], [6.188, 9.166, 6.307], [0.293, 0.998, 6.308], [1.825, 4.542, 3.112], [8.856, 9.049, 1.836], [4.176, 5.14, 1.237], [3.15, 2.491, 1.606], [7.747, 10.546, 4.121], [7.453, 2.715, 4.978], [1.579, 6.445, 5.599], [2.528, 2.032, 5.148], [5.124, 1.595, 7.114], [3.935, 4.363, 6.821], [6.169, 5.898, 6.352], [5.726, 1.855, 2.392]], "O": [[1.384, 1.778, 1.481], [4.673, 4.656, 10.27], [8.826, 10.524, 2.72], [8.706, 8.584, 8.067], [0.765, 7.223, 7.251], [4.013, 1.077, 2.428], [4.779, 5.035, 5.338], [6.083, 8.845, 9.408], [0.102, 4.128, 3.378], [5.23, 5.091, 7.751], [1.545, 2.236, 6.81], [7.726, 0.788, 9.191], [8.647, 3.96, 4.913], [4.921, 9.183, 5.044], [2.147, 8.071, 0.979], [1.188, 1.835, 9.38], [3.117, 7.779, 8.365], [0.885, 10.258, 7.17], [6.786, 2.163, 6.528], [1.698, 5.764, 9.415], [4.025, 2.663, 6.177], [0.779, 1.425, 4.664], [3.714, 2.132, 10.606], [6.107, 2.921, 3.885], [6.148, 0.309, 3.416], [6.582, 1.551, 0.789], [8.352, 3.182, 8.739], [3.133, 3.463, 8.47], [0.105, 5.384, 5.726], [2.581, 5.562, 6.895], [2.525, 7.941, 5.481], [2.509, 4.341, 1.495], [4.008, 8.749, 2.67], [7.636, 4.212, 10.652], [5.493, 10.526, 7.276], [6.671, 6.582, 4.666], [7.654, 5.376, 2.417], [7.209, 6.455, 9.604], [4.353, 6.944, 0.635], [7.729, 5.468, 7.106], [9.22, 6.402, 4.197], [10.551, 8.7, 1.922], [7.68, 9.444, 5.459], [8.485, 1.406, 4.544], [4.649, 5.612, 2.847], [5.462, 2.376, 8.768], [8.532, 9.218, 0.119], [9.806, 1.336, 0.096], [3.25, 0.404, 4.994], [8.744, 3.013, 1.727], [9.864, 5.353, 0.882], [4.106, 9.661, 0.222], [2.146, 5.973, 4.001], [0.085, 7.92, 10.08], [9.492, 1.102, 7.196], [2.902, 3.28, 3.883], [5.796, 7.556, 6.96], [4.754, 3.366, 1.949], [3.405, 0.845, 8.119], [7.73, 7.992, 2.633], [0.914, 10.261, 10.601], [9.61, 5.704, 8.793]], "Si": [[9.867, 4.881, 4.502], [4.352, 3.235, 9.607], [0.768, 8.762, 0.633], [0.742, 1.214, 0.122], [2.031, 6.624, 8.078], [3.73, 8.39, 1.079], [2.315, 2.03, 8.233], [7.739, 6.632, 3.465], [8.491, 4.567, 1.312]], "Ti": [[8.059, 2.221, 10.549], [0.03, 6.071, 10.102], [7.697, 8.205, 9.559], [4.37, 10.355, 3.67]], "Y": [[10.041, 1.71, 3.001], [2.991, 9.559, 6.788], [5.382, 0.247, 9.805], [5.017, 6.803, 9.132], [9.917, 10.238, 8.79], [9.309, 6.909, 6.733], [4.213, 7.151, 4.29]]}}, "structure_relaxed_by_dft": {"cubic_cell_side_angstrom": 10.669, "positions_angstrom": {"Al": [[7.93, 4.92, 8.847], [4.737, 4.076, 3.734], [7.995, 1.802, 7.732], [6.19, 9.145, 6.3], [0.293, 0.998, 6.297], [1.826, 4.541, 3.101], [8.839, 9.041, 1.834], [4.18, 5.142, 1.236], [3.142, 2.496, 1.606], [7.748, 10.519, 4.113], [7.44, 2.712, 4.973], [1.565, 6.448, 5.585], [2.53, 2.03, 5.132], [5.107, 1.587, 7.101], [3.926, 4.354, 6.813], [6.16, 5.879, 6.342], [5.716, 1.849, 2.384]], "O": [[1.382, 1.794, 1.488], [4.674, 4.659, 10.258], [8.832, 10.513, 2.718], [8.687, 8.57, 8.062], [0.752, 7.217, 7.242], [4.007, 1.078, 2.433], [4.781, 5.016, 5.332], [6.062, 8.824, 9.378], [0.109, 4.119, 3.368], [5.227, 5.075, 7.741], [1.546, 2.234, 6.795], [7.721, 0.775, 9.172], [8.632, 3.956, 4.884], [4.935, 9.169, 5.03], [2.142, 8.045, 0.972], [1.193, 1.814, 9.366], [3.11, 7.767, 8.359], [0.892, 10.254, 7.179], [6.768, 2.166, 6.518], [1.692, 5.751, 9.404], [4.014, 2.661, 6.166], [0.79, 1.421, 4.652], [3.706, 2.135, 10.593], [6.103, 2.911, 3.873], [6.147, 0.304, 3.409], [6.568, 1.54, 0.787], [8.333, 3.169, 8.732], [3.133, 3.463, 8.457], [0.096, 5.382, 5.719], [2.576, 5.558, 6.877], [2.508, 7.948, 5.471], [2.508, 4.345, 1.487], [3.995, 8.733, 2.674], [7.613, 4.204, 10.635], [5.508, 10.513, 7.255], [6.67, 6.566, 4.669], [7.617, 5.371, 2.407], [7.2, 6.44, 9.588], [4.359, 6.939, 0.635], [7.721, 5.458, 7.095], [9.213, 6.397, 4.163], [10.521, 8.635, 1.929], [7.686, 9.397, 5.439], [8.468, 1.397, 4.551], [4.649, 5.618, 2.847], [5.465, 2.375, 8.753], [8.514, 9.219, 0.123], [9.788, 1.338, 0.085], [3.258, 0.405, 4.997], [8.724, 3.007, 1.721], [9.837, 5.359, 0.891], [4.099, 9.656, 0.226], [2.147, 5.962, 4.0], [0.074, 7.915, 10.05], [9.482, 1.109, 7.188], [2.903, 3.277, 3.865], [5.772, 7.538, 6.943], [4.751, 3.369, 1.945], [3.417, 0.848, 8.1], [7.7, 7.994, 2.625], [0.91, 10.241, 10.621], [9.597, 5.692, 8.781]], "Si": [[9.856, 4.879, 4.485], [4.356, 3.235, 9.595], [0.757, 8.732, 0.641], [0.74, 1.213, 0.131], [2.02, 6.614, 8.064], [3.723, 8.381, 1.081], [2.316, 2.027, 8.218], [7.72, 6.628, 3.455], [8.467, 4.563, 1.311]], "Ti": [[8.043, 2.22, 10.532], [0.023, 6.064, 10.09], [7.681, 8.193, 9.553], [4.368, 10.34, 3.674]], "Y": [[10.028, 1.724, 3.011], [2.99, 9.54, 6.795], [5.394, 0.238, 9.79], [5.01, 6.789, 9.121], [9.897, 10.226, 8.785], [9.273, 6.919, 6.705], [4.207, 7.141, 4.307]]}}, "run_times": ["melt and quench on the learned potential PET-MAD-S 1.6 (with VASP's single points, to correct its pressure), 6 runs (99 to 101 atoms): 5,251 to 7,307 s each on 4 vCPUs (AMD EPYC).", "r²SCAN+rVV10 relaxation in VASP, 6 runs (99 to 101 atoms): 354 to 917 s each on 16 vCPUs (AMD EPYC, Intel Xeon).", "r²SCAN response to a field in VASP, 4 runs (99 to 101 atoms): 1,406 to 2,520 s each on 16 vCPUs (AMD EPYC).", "r²SCAN+rVV10 force constants in VASP, 4 runs (99 to 101 atoms): 640 to 948 s each on 16 vCPUs (AMD EPYC, Intel Xeon).", "r²SCAN+rVV10 elastic constants in VASP, 6 runs (99 to 101 atoms): 921 to 1,414 s each on 16 vCPUs (AMD EPYC).", "HSE06 levels in VASP, 4 runs (99 to 101 atoms): 162 to 415 s each on 16 vCPUs (AMD EPYC, Intel Xeon).", "r²SCAN optical spectrum in VASP, 4 runs (99 to 101 atoms): 536 to 1,334 s each on 16 vCPUs (AMD EPYC, Intel Xeon)."]}